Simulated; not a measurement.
{"formula": "AgCuSnF6", "space_group": "P-31c", "property": "plasma frequency and Fermi velocity", "method": {"name": "r²SCAN", "program": "The DFT code and BoltzTraP2 26.3.1", "known_error": "In our tests on 28 metals, its plasma frequencies missed the measured ones by 13% in the median and were mostly too high, most of all in the magnets Fe and FeSn, at 1.7 and 2.6 times the measured."}, "notes": ["BoltzTraP2 interpolated the bands from 712 irreducible k-points. The sums over the Fermi surface are at 300 K, without spin–orbit coupling. The plasma frequency is Drude's, unscreened. All electrons are taken to have one mean free path λ, which isn't calculated. Correlations that make electrons heavier are left out.", "These are the figures of the magnetic order that is given, and can change much with that order.", "The remaining notes are on the crystal's structure and ground state.", "Without a U, r²SCAN can turn an insulating oxide or halide with moments into a metal.", "r²SCAN can give a metal moments that are too large, or that the real one lacks, and can choose the wrong order."], "caution": "Some of these results are doubtful; see the notes after them.", "structure": {"cell": {"a": 5.628, "c": 9.811}, "sites": [["Ag", "2b", 0, 0, 0], ["Cu", "2c", "1/3", "2/3", 0.25], ["Sn", "2d", "2/3", "1/3", 0.25], ["F", "12i", 0.0307, 0.3803, 0.6384]], "relaxed_in": "r²SCAN", "starting_structure": "a calculated one from the Alexandria database"}, "values": {"plasma_frequency_eV": 1.01, "rms_fermi_velocity_1e5_m_per_s": 1.35, "resistivity_times_mean_free_path_1e-16_ohm_m2": 162, "lowest_plasma_frequency_eV": 0.99, "highest_plasma_frequency_eV": 1.03, "resistivity_times_mean_free_path_along_best_axis_1e-16_ohm_m2": 155, "resistivity_times_mean_free_path_along_worst_axis_1e-16_ohm_m2": 179, "spin_polarisation_of_current_percent": 20}, "ground_state": {"method": "r²SCAN", "program": "dft", "energy_above_hull_meV_per_atom": 120, "magnetic_order": "ferromagnetic", "kind_of_order_is_decided_in_this_method": false}, "notes_on_the_results": {"notes": ["The plasma frequency is 1.03 eV in the ab plane and 0.99 along c, with a root mean square of 1.01.", "The resistivity times λ is 155 × 10⁻¹⁶ Ω m² in the ab plane and 179 along c, with a harmonic mean of 162.", "The mean plasma frequency is 0.79 eV for the majority spin and 0.64 eV for the minority spin, which add in squares. In these sums the two spins have 0.02 and 0.30 states per eV and atom, with root-mean-square velocities of 4.58 and 0.88 × 10⁵ m/s. With one relaxation time, the current's spin polarisation is 20%, in favour of the majority spin.", "In this method it has few carriers, whose number rests on a slight overlap of the bands, so these figures are only rough.", "The remaining notes are on the crystal's structure and ground state.", "The magnetic order is undecided, since the lowest states are too close to rank with confidence."]}, "run_times": {"this_property": ["r²SCAN single point with band energies, 7 runs (18 atoms, 405 k-points, spin-polarised): from 22 s (bands at 40 k-points) to 79 s (bands at 320 k-points) on 16 vCPUs (AMD EPYC), summing to 6.2 min.", "BoltzTraP2, band interpolation and Boltzmann transport, 4 runs (18 atoms, 12 bands): from 6 s (40 irreducible k-points) to 12 s (712 irreducible k-points) on 4 vCPUs (Intel Xeon), summing to 33 s.", "Together these used 1.7 vCPU-hours."]}}